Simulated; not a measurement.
{"material": "amorphous Hf₀.₇Ga₀.₃O₁.₈₅ on InGaP₂", "family": "amorphous insulators on silicon, germanium and other cubic channels", "design": {"channel": "InGaP2", "host": "Hf", "guest": "Ga", "share": 0.3, "nitrogen": 0}, "what": "one periodic stack of amorphous Hf₀.₇Ga₀.₃O₁.₈₅ and InGaP₂(001), with two interfaces", "formula": "Ga38Hf33In24O99P40", "method": "A stack is periodic, with two abrupt interfaces on InGaP₂(001), and has no native oxide, interlayer, hydrogen or fixed charge. Both of the channel's faces end in Ga and In. The insulator has just enough extra anions to take the electrons of the faces' cut bonds. The channel is an unstrained, ordered cell of eight atoms, and not a random alloy. The insulator was melted and quenched between the faces by the learned potential PET-MAD, with every mass set to 25 u, under restraints that keep the channel whole, its back bonds free of anions, the anions apart and the film unpolarised. Then r²SCAN relaxed it for up to about eight steps at one k-point, with the channel's inner planes held, and lined up the two sides by the potentials at their atoms. The insulator's edges are medians over 6 cells of the glass alone, which PET-MAD quenched and r²SCAN relaxed. They are from PBE0 with 1/ε∞ of exact exchange, in one snapshot of PET-MAD's zero-point and 300 K vibrations. The channel's edges are HSE06's at r²SCAN's lattice, with the valence edge raised as spin–orbit coupling raises r²SCAN's. The code is our DFT code, but for the channel's lattice and spin–orbit shift and the glass's ε∞, which are VASP's.", "check_against_measurements": {"summary": "This method failed its check, against internal photoemission from one group on 12 channels and photoemission from seven groups on silicon. Between channels, a change in the insulator's conduction edge over the channel's valence edge was 0.68 eV off (root mean square), where 0.5 was allowed and predicting no change gives 0.70. A change of insulator was 0.69 eV off for electrons, against 0.64, and 0.87 for holes, against 0.92. Without silica, both were about twice as far off as predicting no change. Against internal photoemission, the conduction edges of insulators other than silica lay 0.5 eV too low on silicon, on average, and 0.5 eV too high on germanium. Barriers for holes were 0.7 eV too high on average, and Al₂O₃'s and HfO₂'s on silicon 0.9 to 2.3 eV too high. Nine of the alloy channels weren't compared, SiGe among them. The channel's gap, which the barrier for electrons subtracts, is unchecked, as are the density, the permittivity and the bonds.", "properties": {}}, "caveats": ["The potential feels no long-range field, and it sets where the ions near the interface end up, and so the interface's dipole. Melting eight pairs again in r²SCAN moved their mean barriers by up to 0.7 eV, and the standard errors leave that out.", "A stack has a gap if r²SCAN gives it over 0.3 eV at its one k-point. The others are averaged in, and the mean is unsound if they are the majority.", "By our own rule, a cell is partly crystallised if its cations' strongest Bragg peak is over half a perfect crystal's. Glassy ones have 0.15 to 0.4 of it, and some lie between.", "The hybrid's gaps of these glasses can miss those of real films by about 2 eV either way. Silica's is 9.9 eV against a measured 8.9 (Afanas'ev and Stesmans, 2000)."], "this_stack": {"electron_barrier_ev": 1.713, "hole_barrier_ev": 2.513, "r2scan_gap_at_one_k_point_ev": 1.831}, "mean_of_all_stacks": {"electron_barrier_ev": 1.644, "hole_barrier_ev": 2.582, "percent_with_a_gap": 100.0}, "partly_crystallised": false, "strongest_bragg_peak_of_the_cations": 0.256, "mean_atom_of_the_channel_faces": {"bonds_to_insulator_anions": 2.188, "bonds_to_insulator_cations": 0.25, "bonds_along_the_face": 0.0, "share_with_under_four_bonds": 0.0}, "largest_force_left_ev_angstrom": 0.076, "quench_ps": 13.8, "structure_from_learned_potential": {"lattice_angstrom": [[11.355, 0.0, 0.0], [0.0, 11.355, 0.0], [0.0, 0.0, 32.606]], "sites_fractional": [["Ga", 0.0113, 0.9871, 0.4313], ["In", 0.2503, 0.2684, 0.4405], ["Ga", 0.987, 0.4992, 0.4284], ["In", 0.2307, 0.7075, 0.4489], ["Ga", 0.5237, 0.0372, 0.4342], ["In", 0.7806, 0.2417, 0.4402], ["Ga", 0.5046, 0.4876, 0.4254], ["In", 0.7799, 0.7839, 0.4382], ["P", 0.1125, 0.3725, 0.3902], ["P", 0.3821, 0.1373, 0.395], ["P", 0.1285, 0.8539, 0.3948], ["P", 0.3828, 0.6291, 0.3938], ["P", 0.632, 0.3618, 0.3922], ["P", 0.8944, 0.1185, 0.3902], ["P", 0.6156, 0.8801, 0.3963], ["P", 0.8822, 0.6393, 0.3905], ["Ga", 0.001, 0.2482, 0.3473], ["In", 0.2513, 0.998, 0.3513], ["Ga", 0.0044, 0.7525, 0.3477], ["In", 0.2505, 0.5019, 0.3486], ["Ga", 0.5024, 0.2529, 0.3487], ["In", 0.7491, 0.0001, 0.3486], ["Ga", 0.5, 0.753, 0.35], ["In", 0.7513, 0.5025, 0.3488], ["P", 0.1144, 0.125, 0.3047], ["P", 0.3856, 0.375, 0.3047], ["P", 0.1144, 0.625, 0.3047], ["P", 0.3856, 0.875, 0.3047], ["P", 0.6144, 0.125, 0.3047], ["P", 0.8856, 0.375, 0.3047], ["P", 0.6144, 0.625, 0.3047], ["P", 0.8856, 0.875, 0.3047], ["Ga", 0.0, 0.0, 0.2612], ["In", 0.25, 0.25, 0.2612], ["Ga", 0.0, 0.5, 0.2612], ["In", 0.25, 0.75, 0.2612], ["Ga", 0.5, 0.0, 0.2612], ["In", 0.75, 0.25, 0.2612], ["Ga", 0.5, 0.5, 0.2612], ["In", 0.75, 0.75, 0.2612], ["P", 0.1144, 0.375, 0.2176], ["P", 0.3856, 0.125, 0.2176], ["P", 0.1144, 0.875, 0.2176], ["P", 0.3856, 0.625, 0.2176], ["P", 0.6144, 0.375, 0.2176], ["P", 0.8856, 0.125, 0.2176], ["P", 0.6144, 0.875, 0.2176], ["P", 0.8856, 0.625, 0.2176], ["Ga", 0.0, 0.25, 0.1741], ["In", 0.25, 0.0, 0.1741], ["Ga", 0.0, 0.75, 0.1741], ["In", 0.25, 0.5, 0.1741], ["Ga", 0.5, 0.25, 0.1741], ["In", 0.75, 0.0, 0.1741], ["Ga", 0.5, 0.75, 0.1741], ["In", 0.75, 0.5, 0.1741], ["P", 0.1144, 0.125, 0.1306], ["P", 0.3856, 0.375, 0.1306], ["P", 0.1144, 0.625, 0.1306], ["P", 0.3856, 0.875, 0.1306], ["P", 0.6144, 0.125, 0.1306], ["P", 0.8856, 0.375, 0.1306], ["P", 0.6144, 0.625, 0.1306], ["P", 0.8856, 0.875, 0.1306], ["Ga", 0.9966, 0.0068, 0.0869], ["In", 0.2454, 0.2558, 0.0859], ["Ga", 0.0062, 0.494, 0.0885], ["In", 0.2546, 0.745, 0.0878], ["Ga", 0.5013, 0.0038, 0.0864], ["In", 0.7481, 0.2475, 0.0838], ["Ga", 0.4941, 0.5034, 0.0849], ["In", 0.7387, 0.7607, 0.0884], ["P", 0.1236, 0.3896, 0.04], ["P", 0.3809, 0.1268, 0.0446], ["P", 0.1234, 0.8839, 0.0475], ["P", 0.3733, 0.624, 0.038], ["P", 0.6079, 0.3791, 0.0408], ["P", 0.8853, 0.1205, 0.0378], ["P", 0.6158, 0.8847, 0.0404], ["P", 0.8835, 0.6261, 0.0542], ["Ga", 0.0011, 0.2638, 0.0007], ["In", 0.2766, 0.9763, 0.0018], ["Ga", 0.0011, 0.752, 0.0163], ["In", 0.2166, 0.538, 0.985], ["Ga", 0.472, 0.266, 0.9998], ["In", 0.7763, 0.9683, 0.9913], ["Ga", 0.4953, 0.7551, 0.0003], ["In", 0.7625, 0.5043, 0.0079], ["Hf", 0.8541, 0.3912, 0.923], ["O", 0.884, 0.8796, 0.7829], ["O", 0.4631, 0.8, 0.8112], ["O", 0.7566, 0.1159, 0.7893], ["O", 0.2437, 0.1035, 0.5379], ["Hf", 0.7431, 0.201, 0.6865], ["O", 0.6383, 0.9048, 0.7489], ["O", 0.2999, 0.2481, 0.8136], ["Ga", 0.866, 0.3848, 0.511], ["O", 0.9278, 0.3421, 0.869], ["Ga", 0.1799, 0.7558, 0.5476], ["O", 0.6798, 0.8657, 0.8358], ["Hf", 0.409, 0.679, 0.8486], ["O", 0.2614, 0.6197, 0.8219], ["O", 0.4407, 0.0015, 0.6469], ["O", 0.2041, 0.4031, 0.7716], ["O", 0.4686, 0.491, 0.7513], ["O", 0.0682, 0.2019, 0.9544], ["O", 0.8277, 0.8686, 0.5962], ["O", 0.9082, 0.9002, 0.465], ["Hf", 0.9777, 0.6062, 0.5787], ["Hf", 0.3666, 0.9133, 0.9088], ["Ga", 0.6613, 0.3289, 0.563], ["Hf", 0.8723, 0.1813, 0.8361], ["O", 0.8735, 0.7281, 0.7129], ["O", 0.8183, 0.2923, 0.5694], ["O", 0.4144, 0.4651, 0.8478], ["O", 0.3996, 0.5838, 0.6253], ["O", 0.897, 0.2279, 0.4955], ["O", 0.6457, 0.1055, 0.6447], ["O", 0.064, 0.6583, 0.9737], ["O", 0.3065, 0.0571, 0.8735], ["O", 0.0799, 0.2405, 0.5762], ["O", 0.7072, 0.238, 0.8586], ["O", 0.8281, 0.0582, 0.7081], ["Hf", 0.5003, 0.1319, 0.6074], ["O", 0.5379, 0.3183, 0.7976], ["O", 0.57, 0.3409, 0.6107], ["Hf", 0.8865, 0.5096, 0.8353], ["O", 0.0228, 0.4968, 0.7043], ["Hf", 0.3415, 0.9589, 0.5308], ["O", 0.4871, 0.2537, 0.881], ["O", 0.2815, 0.7752, 0.8808], ["O", 0.0999, 0.7043, 0.7401], ["O", 0.9247, 0.5663, 0.7759], ["O", 0.2346, 0.0028, 0.9413], ["Ga", 0.5576, 0.9257, 0.7996], ["O", 0.3656, 0.3548, 0.9702], ["O", 0.4658, 0.9939, 0.4869], ["O", 0.3585, 0.2453, 0.6091], ["O", 0.5838, 0.1168, 0.7202], ["Hf", 0.6951, 0.7167, 0.7029], ["O", 0.0995, 0.5691, 0.4633], ["O", 0.892, 0.8242, 0.9805], ["O", 0.8057, 0.6242, 0.5668], ["O", 0.7999, 0.5658, 0.9486], ["O", 0.0129, 0.8023, 0.8931], ["Hf", 0.5701, 0.9703, 0.685], ["O", 0.7299, 0.5292, 0.7066], ["O", 0.8646, 0.421, 0.4545], ["O", 0.5543, 0.5745, 0.4739], ["O", 0.5407, 0.4676, 0.913], ["Hf", 0.0796, 0.7514, 0.6796], ["O", 0.8206, 0.6792, 0.8323], ["O", 0.6372, 0.1301, 0.4618], ["O", 0.7219, 0.8808, 0.6716], ["Hf", 0.0508, 0.1546, 0.5131], ["O", 0.1064, 0.0902, 0.4604], ["Hf", 0.4217, 0.4323, 0.5972], ["Ga", 0.6048, 0.066, 0.5151], ["Ga", 0.6437, 0.8826, 0.895], ["O", 0.2374, 0.8312, 0.5002], ["O", 0.4737, 0.0068, 0.5663], ["Ga", 0.4249, 0.5017, 0.5001], ["O", 0.9873, 0.663, 0.6389], ["O", 0.2958, 0.5953, 0.5001], ["O", 0.0348, 0.7497, 0.8189], ["Hf", 0.8801, 0.5226, 0.6701], ["Hf", 0.9348, 0.2837, 0.6107], ["O", 0.5189, 0.7854, 0.6768], ["Hf", 0.127, 0.6644, 0.8601], ["Hf", 0.9244, 0.7022, 0.9333], ["O", 0.978, 0.5768, 0.8905], ["O", 0.3973, 0.8601, 0.9703], ["O", 0.5084, 0.0791, 0.805], ["O", 0.2662, 0.5417, 0.9228], ["Hf", 0.6057, 0.3922, 0.8545], ["O", 0.1572, 0.3095, 0.4951], ["O", 0.7688, 0.7678, 0.9043], ["O", 0.7144, 0.9975, 0.9319], ["O", 0.5809, 0.1927, 0.5506], ["Hf", 0.1652, 0.1471, 0.9078], ["Ga", 0.7291, 0.7385, 0.6015], ["O", 0.8842, 0.1321, 0.6372], ["O", 0.2266, 0.3039, 0.8894], ["Hf", 0.8918, 0.8466, 0.8478], ["Ga", 0.242, 0.2412, 0.5691], ["Hf", 0.6258, 0.1524, 0.9137], ["O", 0.7452, 0.65, 0.6475], ["O", 0.748, 0.4833, 0.8828], ["Ga", 0.944, 0.7338, 0.7652], ["O", 0.7586, 0.7337, 0.4981], ["O", 0.5992, 0.6582, 0.9735], ["Ga", 0.6682, 0.7043, 0.8152], ["Ga", 0.6113, 0.1853, 0.7719], ["O", 0.7131, 0.4362, 0.5235], ["O", 0.725, 0.9726, 0.5272], ["O", 0.5368, 0.1669, 0.9633], ["O", 0.5923, 0.717, 0.5726], ["Hf", 0.6386, 0.6181, 0.9157], ["O", 0.0639, 0.1581, 0.8594], ["O", 0.3965, 0.3931, 0.4588], ["O", 0.9864, 0.4728, 0.5336], ["O", 0.8757, 0.0165, 0.8569], ["O", 0.8353, 0.3413, 0.6646], ["Hf", 0.0889, 0.5317, 0.7581], ["O", 0.983, 0.2631, 0.7955], ["O", 0.7469, 0.2672, 0.9363], ["O", 0.2873, 0.3961, 0.5556], ["O", 0.9063, 0.3883, 0.9828], ["O", 0.9833, 0.0169, 0.5397], ["O", 0.522, 0.9968, 0.8916], ["O", 0.6911, 0.3029, 0.7343], ["O", 0.7302, 0.4461, 0.808], ["Hf", 0.6425, 0.4659, 0.7544], ["Hf", 0.3727, 0.4071, 0.7919], ["O", 0.506, 0.4927, 0.5487], ["Hf", 0.8671, 0.9625, 0.6484], ["O", 0.1563, 0.5997, 0.5645], ["Ga", 0.4043, 0.1523, 0.843], ["Hf", 0.1224, 0.3085, 0.8274], ["Hf", 0.3917, 0.7559, 0.6319], ["O", 0.0176, 0.907, 0.669], ["O", 0.0142, 0.7688, 0.5499], ["Hf", 0.3667, 0.4017, 0.9116], ["Hf", 0.6596, 0.6143, 0.5268], ["Ga", 0.7865, 0.9853, 0.7566], ["O", 0.2448, 0.7588, 0.6618], ["O", 0.9587, 0.4589, 0.6167], ["O", 0.6536, 0.6587, 0.7623], ["O", 0.5825, 0.6072, 0.8493], ["O", 0.0727, 0.4899, 0.8276], ["O", 0.5167, 0.7647, 0.9009], ["Hf", 0.8729, 0.8891, 0.5291], ["O", 0.3054, 0.8272, 0.5777], ["Hf", 0.1599, 0.4809, 0.5155]]}, "structure_after_r2scan": {"lattice_angstrom": [[11.355, 0.0, 0.0], [0.0, 11.355, 0.0], [0.0, 0.0, 32.606]], "sites_fractional": [["Ga", 0.0121, 0.9844, 0.4323], ["In", 0.255, 0.2696, 0.4409], ["Ga", 0.9912, 0.4988, 0.4287], ["In", 0.2347, 0.7044, 0.4496], ["Ga", 0.5262, 0.0341, 0.4344], ["In", 0.7815, 0.239, 0.4419], ["Ga", 0.5092, 0.4869, 0.4262], ["In", 0.781, 0.7822, 0.4389], ["P", 0.1147, 0.3705, 0.3903], ["P", 0.3842, 0.1365, 0.3953], ["P", 0.1298, 0.852, 0.3952], ["P", 0.3866, 0.6287, 0.3942], ["P", 0.6343, 0.3595, 0.3927], ["P", 0.8958, 0.118, 0.391], ["P", 0.6171, 0.8776, 0.3961], ["P", 0.8844, 0.6386, 0.3908], ["Ga", 0.0011, 0.2479, 0.3476], ["In", 0.2512, 0.9977, 0.3519], ["Ga", 0.005, 0.7529, 0.3479], ["In", 0.2515, 0.5025, 0.3492], ["Ga", 0.5029, 0.2527, 0.349], ["In", 0.7498, 0.0003, 0.3492], ["Ga", 0.5008, 0.7527, 0.3499], ["In", 0.752, 0.5022, 0.3493], ["P", 0.1144, 0.125, 0.3047], ["P", 0.3856, 0.375, 0.3047], ["P", 0.1144, 0.625, 0.3047], ["P", 0.3856, 0.875, 0.3047], ["P", 0.6144, 0.125, 0.3047], ["P", 0.8856, 0.375, 0.3047], ["P", 0.6144, 0.625, 0.3047], ["P", 0.8856, 0.875, 0.3047], ["Ga", 0.0, 0.0, 0.2612], ["In", 0.25, 0.25, 0.2612], ["Ga", 0.0, 0.5, 0.2612], ["In", 0.25, 0.75, 0.2612], ["Ga", 0.5, 0.0, 0.2612], ["In", 0.75, 0.25, 0.2612], ["Ga", 0.5, 0.5, 0.2612], ["In", 0.75, 0.75, 0.2612], ["P", 0.1144, 0.375, 0.2176], ["P", 0.3856, 0.125, 0.2176], ["P", 0.1144, 0.875, 0.2176], ["P", 0.3856, 0.625, 0.2176], ["P", 0.6144, 0.375, 0.2176], ["P", 0.8856, 0.125, 0.2176], ["P", 0.6144, 0.875, 0.2176], ["P", 0.8856, 0.625, 0.2176], ["Ga", 0.0, 0.25, 0.1741], ["In", 0.25, 0.0, 0.1741], ["Ga", 0.0, 0.75, 0.1741], ["In", 0.25, 0.5, 0.1741], ["Ga", 0.5, 0.25, 0.1741], ["In", 0.75, 0.0, 0.1741], ["Ga", 0.5, 0.75, 0.1741], ["In", 0.75, 0.5, 0.1741], ["P", 0.1144, 0.125, 0.1306], ["P", 0.3856, 0.375, 0.1306], ["P", 0.1144, 0.625, 0.1306], ["P", 0.3856, 0.875, 0.1306], ["P", 0.6144, 0.125, 0.1306], ["P", 0.8856, 0.375, 0.1306], ["P", 0.6144, 0.625, 0.1306], ["P", 0.8856, 0.875, 0.1306], ["Ga", 0.9959, 0.006, 0.0868], ["In", 0.2447, 0.2558, 0.0862], ["Ga", 0.0059, 0.494, 0.0887], ["In", 0.2532, 0.7456, 0.0873], ["Ga", 0.4999, 0.0044, 0.086], ["In", 0.7468, 0.2465, 0.0835], ["Ga", 0.4933, 0.503, 0.0844], ["In", 0.7385, 0.7603, 0.0882], ["P", 0.1201, 0.3864, 0.0394], ["P", 0.3776, 0.1272, 0.0433], ["P", 0.1207, 0.8826, 0.0463], ["P", 0.3681, 0.621, 0.0368], ["P", 0.6024, 0.3756, 0.0394], ["P", 0.8826, 0.117, 0.0372], ["P", 0.6117, 0.8819, 0.0397], ["P", 0.8824, 0.6237, 0.0538], ["Ga", 0.9995, 0.2586, 0.9999], ["In", 0.2731, 0.9757, 0.0002], ["Ga", 0.0001, 0.7481, 0.0151], ["In", 0.2144, 0.5268, 0.9827], ["Ga", 0.4594, 0.2702, 0.9972], ["In", 0.7716, 0.9636, 0.9906], ["Ga", 0.4887, 0.754, 0.9995], ["In", 0.7668, 0.4926, 0.0088], ["Hf", 0.841, 0.3826, 0.9224], ["O", 0.8816, 0.8692, 0.7856], ["O", 0.4502, 0.7907, 0.8068], ["O", 0.7551, 0.1036, 0.7903], ["O", 0.2494, 0.0987, 0.5372], ["Hf", 0.7597, 0.1913, 0.6872], ["O", 0.6404, 0.8903, 0.7483], ["O", 0.2941, 0.2299, 0.8093], ["Ga", 0.8745, 0.3859, 0.5108], ["O", 0.9153, 0.3308, 0.8692], ["Ga", 0.1866, 0.7512, 0.5486], ["O", 0.6692, 0.8531, 0.8343], ["Hf", 0.3961, 0.6712, 0.8439], ["O", 0.2404, 0.6227, 0.8168], ["O", 0.4524, 0.9928, 0.6444], ["O", 0.1999, 0.4011, 0.7712], ["O", 0.4684, 0.4644, 0.7456], ["O", 0.0667, 0.1952, 0.9537], ["O", 0.8376, 0.8631, 0.5968], ["O", 0.9107, 0.8949, 0.4652], ["Hf", 0.9849, 0.6019, 0.581], ["Hf", 0.3599, 0.9034, 0.9072], ["Ga", 0.6757, 0.3211, 0.5655], ["Hf", 0.8683, 0.1681, 0.8375], ["O", 0.8693, 0.7183, 0.7151], ["O", 0.8291, 0.2853, 0.5756], ["O", 0.3967, 0.4586, 0.8416], ["O", 0.408, 0.5758, 0.6257], ["O", 0.8982, 0.2273, 0.4974], ["O", 0.6558, 0.1029, 0.6454], ["O", 0.0573, 0.6489, 0.9728], ["O", 0.2979, 0.0456, 0.8715], ["O", 0.0887, 0.2365, 0.5767], ["O", 0.6989, 0.2278, 0.8592], ["O", 0.8322, 0.0427, 0.7098], ["Hf", 0.512, 0.1287, 0.6075], ["O", 0.5373, 0.3028, 0.7968], ["O", 0.5786, 0.334, 0.6116], ["Hf", 0.8823, 0.4992, 0.8349], ["O", 0.0513, 0.5412, 0.7058], ["Hf", 0.3474, 0.9539, 0.5311], ["O", 0.4744, 0.2473, 0.878], ["O", 0.2744, 0.7636, 0.8799], ["O", 0.1017, 0.7262, 0.7464], ["O", 0.9354, 0.5552, 0.7768], ["O", 0.2264, 0.9921, 0.9396], ["Ga", 0.5512, 0.9133, 0.7973], ["O", 0.3519, 0.3622, 0.9669], ["O", 0.4679, 0.9858, 0.4859], ["O", 0.3679, 0.2389, 0.6086], ["O", 0.5857, 0.1034, 0.7205], ["Hf", 0.6948, 0.705, 0.7023], ["O", 0.105, 0.5655, 0.4636], ["O", 0.8847, 0.817, 0.9803], ["O", 0.8146, 0.6225, 0.5671], ["O", 0.7841, 0.5563, 0.9485], ["O", 0.006, 0.786, 0.8955], ["Hf", 0.578, 0.9616, 0.684], ["O", 0.7389, 0.5169, 0.707], ["O", 0.8687, 0.4195, 0.4545], ["O", 0.5608, 0.5692, 0.4748], ["O", 0.5247, 0.4619, 0.909], ["Hf", 0.0905, 0.7302, 0.6839], ["O", 0.8102, 0.6659, 0.8306], ["O", 0.6394, 0.1249, 0.4625], ["O", 0.7278, 0.8697, 0.67], ["Hf", 0.0533, 0.1523, 0.5143], ["O", 0.1047, 0.0892, 0.461], ["Hf", 0.4304, 0.4254, 0.5978], ["Ga", 0.6069, 0.0577, 0.5162], ["Ga", 0.635, 0.8758, 0.8934], ["O", 0.2424, 0.8269, 0.5008], ["O", 0.4829, 0.0063, 0.5645], ["Ga", 0.4311, 0.4968, 0.5014], ["O", 0.9862, 0.6633, 0.6396], ["O", 0.302, 0.5907, 0.5002], ["O", 0.0249, 0.7257, 0.8229], ["Hf", 0.8978, 0.5227, 0.6741], ["Hf", 0.9491, 0.2778, 0.615], ["O", 0.5249, 0.7766, 0.6765], ["Hf", 0.1206, 0.6501, 0.8667], ["Hf", 0.9118, 0.6894, 0.9353], ["O", 0.9633, 0.5634, 0.8921], ["O", 0.3929, 0.8588, 0.9688], ["O", 0.5035, 0.0666, 0.8032], ["O", 0.243, 0.5345, 0.9152], ["Hf", 0.5997, 0.3818, 0.8525], ["O", 0.1605, 0.3077, 0.4951], ["O", 0.7607, 0.7599, 0.9027], ["O", 0.701, 0.9906, 0.9319], ["O", 0.5937, 0.188, 0.551], ["Hf", 0.1573, 0.1351, 0.9064], ["Ga", 0.7384, 0.7335, 0.6036], ["O", 0.8987, 0.1219, 0.6404], ["O", 0.2198, 0.2902, 0.8857], ["Hf", 0.8837, 0.8304, 0.8497], ["Ga", 0.2504, 0.2356, 0.569], ["Hf", 0.6138, 0.1456, 0.9132], ["O", 0.7506, 0.6373, 0.6481], ["O", 0.7365, 0.4751, 0.8817], ["Ga", 0.9417, 0.7276, 0.7662], ["O", 0.7616, 0.7271, 0.4982], ["O", 0.583, 0.6583, 0.9692], ["Ga", 0.6597, 0.6917, 0.8132], ["Ga", 0.612, 0.172, 0.7713], ["O", 0.7229, 0.4309, 0.5262], ["O", 0.7286, 0.9639, 0.5267], ["O", 0.5139, 0.1681, 0.9595], ["O", 0.6003, 0.7127, 0.5746], ["Hf", 0.6251, 0.6111, 0.9135], ["O", 0.0539, 0.1457, 0.8588], ["O", 0.4014, 0.3915, 0.4587], ["O", 0.9938, 0.4692, 0.5349], ["O", 0.8673, 0.0011, 0.8583], ["O", 0.8623, 0.3317, 0.6707], ["Hf", 0.1106, 0.5546, 0.7701], ["O", 0.9756, 0.2524, 0.7963], ["O", 0.7329, 0.2598, 0.9373], ["O", 0.2966, 0.3905, 0.555], ["O", 0.9042, 0.382, 0.9808], ["O", 0.986, 0.0124, 0.5388], ["O", 0.514, 0.9911, 0.8895], ["O", 0.6967, 0.2888, 0.7343], ["O", 0.7268, 0.4356, 0.8069], ["Hf", 0.644, 0.4517, 0.752], ["Hf", 0.3713, 0.3844, 0.787], ["O", 0.5126, 0.49, 0.5497], ["Hf", 0.88, 0.9502, 0.651], ["O", 0.1636, 0.5954, 0.5658], ["Ga", 0.3978, 0.1377, 0.8409], ["Hf", 0.119, 0.2969, 0.8255], ["Hf", 0.3978, 0.7474, 0.6323], ["O", 0.0253, 0.8877, 0.6717], ["O", 0.0213, 0.7628, 0.5498], ["Hf", 0.3539, 0.396, 0.9065], ["Hf", 0.6658, 0.6098, 0.5289], ["Ga", 0.7858, 0.9722, 0.7582], ["O", 0.253, 0.7434, 0.6632], ["O", 0.9702, 0.4549, 0.62], ["O", 0.6436, 0.6435, 0.7606], ["O", 0.5691, 0.5978, 0.8465], ["O", 0.0732, 0.4765, 0.8316], ["O", 0.5056, 0.7592, 0.8967], ["Hf", 0.8775, 0.8821, 0.5303], ["O", 0.3138, 0.8215, 0.578], ["Hf", 0.1664, 0.478, 0.5164]]}, "definitions": "The barrier for holes is the channel's valence edge less the insulator's, and that for electrons is the insulator's conduction edge less the channel's. By our own rule, the glass's valence edge passes over one filled level for every 20 anions, which in oxides usually puts it 0.2 to 0.7 eV under the highest, and with nitrogen can put it further. Its conduction edge passes over up to as many empty levels that are spread over fewer than ten atoms.", "run_times": ["r²SCAN and HSE06 on the channel's crystal in our DFT code (8 atoms): 85 s on 16 vCPUs (Intel Xeon).", "melt, quench and vibrations of the glass with PET-MAD, 6 runs (114 atoms): 1,248 to 3,515 s each on 4 vCPUs (AMD EPYC, Intel Xeon).", "r²SCAN relaxation of the glass in our DFT code, 6 runs (114 atoms): 141 to 385 s each on 16 vCPUs (AMD EPYC).", "levels of the glass in our DFT code, once with HSE06 and twice with dielectric-dependent PBE0, 6 runs (114 atoms): 635 to 1,113 s each on 16 vCPUs (AMD EPYC, Intel Xeon).", "melt and quench of the insulator on the channel with PET-MAD, 10 runs (234 atoms): 685 to 1,443 s each on 16 vCPUs (AMD EPYC, Intel Xeon).", "r²SCAN relaxation of the stack in our DFT code, 10 runs (234 atoms): 207 to 886 s each on 16 vCPUs (AMD EPYC, Intel Xeon)."]}